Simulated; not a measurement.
{"formula": "La4Ga2P", "space_group": "C2/m", "property": "relaxed structure and formation energy", "method": {"name": "r²SCAN", "program": "dft", "known_error": "On alloys and other crystals with few anions or none in our tests, it missed measured formation enthalpies by 0.05 eV per atom and volumes by 1.5% on average. Its competing phases and elements may have used any of our builds. Put on one zero, their energies agreed within 0.13 meV per atom in nine of ten, but about one magnetic run in fifty ended in another state."}, "notes": ["The hull is built from a list of measured and predicted phases of these elements, in the same method. Most of those were relaxed by a learned potential and then loosely by DFT, which in a few left the potential's cell as it was.", "The states at the Fermi level are averaged over about 0.1 eV.", "A label such as La1 counts that element's sites, in the structure's order.", "Our list of phases has no other structure of this formula, so none was compared.", "r²SCAN can give a metal moments that are too large, or that the real one lacks, and can choose the wrong order."], "caution": "Some of these results are doubtful; see the notes after them.", "structure": {"cell": {"a": 12.905, "b": 4.417, "c": 9.049, "beta": 124.99}, "sites": [["La", "4i", 0.0888, 0, 0.3784], ["La", "4i", 0.3232, 0, 0.9146], ["Ga", "4i", 0.389, 0, 0.3418], ["P", "2a", 0, 0, 0]], "relaxed_in": "r²SCAN", "before_relaxation": {"source": "a calculated one from the Alexandria database", "space_group": "C2/m", "cell": {"a": 12.419, "b": 4.492, "c": 8.866, "beta": 122.95}, "sites": [["La", "4i", 0.0859, 0, 0.3747], ["La", "4i", 0.3238, 0, 0.9168], ["Ga", "4i", 0.3822, 0, 0.3425], ["P", "2a", 0, 0, 0]]}}, "values": {"formation_energy_eV_per_atom": -0.867, "energy_above_hull_meV_per_atom": 71, "cohesive_energy_eV_per_atom": 4.41, "band_gap_eV": 0.0, "states_at_fermi_level_per_eV_per_atom": 0.78, "unenhanced_sommerfeld_coefficient_mJ_per_K2_per_mol_of_atoms": 1.83, "density_g_per_cm3": 5.71, "volume_Å3_per_atom": 30.18, "magnetic_order": "ferromagnetic", "kind_of_order_is_decided_in_this_method": false, "net_moment_μB_per_formula_unit": 1.45, "dimensions_of_bonding": 3, "is_polar": false, "nearest_neighbours_Å": {"Ga–Ga": 2.65, "La–P": 2.92}, "neighbours": {"La1": "1 P at 2.92 Å, 4 Ga (2 at 3.25 and 2 at 3.26 Å) and 6 La (2 at 3.98, 2 at 4.07 and 2 at 4.08 Å) [1 more Ga at 4.07 Å]", "La2": "2 P at 2.94 Å, 3 Ga (2 at 3.24 and 1 at 3.45 Å) and 6 La at 3.77 to 4.08 Å", "Ga": "1 Ga at 2.65 Å and 7 La at 3.24 to 3.45 Å", "P": "6 La (2 at 2.92 and 4 at 2.94 Å) [PLa₆ octahedron, angles 83 to 97°]"}, "lowest_mixture_of_other_formulas": [{"formula": "La5Ga3", "space_group": "P4/ncc", "share_of_atoms": 0.457, "formation_energy_eV_per_atom": -0.557, "structure_is_from": "the Materials Project"}, {"formula": "La6P5", "space_group": "C2/m", "share_of_atoms": 0.314, "formation_energy_eV_per_atom": -1.673, "structure_is_from": "Alexandria"}, {"formula": "LaGa", "space_group": "Cmcm", "share_of_atoms": 0.229, "formation_energy_eV_per_atom": -0.69, "structure_is_from": "the Materials Project"}], "energy_above_that_mixture_meV_per_atom": 71}, "notes_on_the_results": {"notes": ["DFT reaches this structure both by itself and after a learned potential has taken the relaxation's first steps. No distortion of lower symmetry was looked for, except any that an order of spins or orbitals brings, so the crystal may be unstable against one.", "The formation energy is relative to double hcp La, α-Ga and black P (measured enthalpies usually start from red P or else from white P, which lies higher).", "The magnetic order is undecided, since a rougher run with opposed spins, which are slight within the atomic spheres, ended near or below parallel spins and wasn't followed up."]}, "run_times": {"relaxation_and_ground_state": ["The learned potential PET-MAD, first guess at the structure, which DFT may not use (7 atoms): 14 s on 4 vCPUs (AMD EPYC).", "r²SCAN single point, 8 runs (7 atoms): from 12 s (180 k-points, light settings) to 48 s (180 k-points, spin-polarised, light settings) on 4 vCPUs, summing to 3.2 min.", "r²SCAN single point, 6 runs: from 11 s (7 atoms, 450 k-points) to 30 s (14 atoms, 96 k-points, spin-polarised, light settings) on 16 vCPUs (AMD EPYC), summing to 1.8 min.", "r²SCAN relaxation, 3 runs (7 atoms): from 16 s (200 k-points, 7 steps) to 23 s (200 k-points, spin-polarised, 6 steps) on 16 vCPUs (AMD EPYC), summing to 59 s.", "r²SCAN single point with band energies (7 atoms, 450 k-points, bands at 315 k-points, spin-polarised): 31 s on 16 vCPUs (AMD EPYC).", "Together these used 66 vCPU-minutes."]}}